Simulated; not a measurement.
{"formula": "C12H16O2", "space_group": "P-1", "property": "Bader charges", "method": {"name": "r²SCAN+rVV10, with Bader's analysis of the density", "program": "our DFT code", "known_error": "In our tests on over 100 crystals, our DFT code's and VASP's mean charges of an element differed by 0.01 e in the median, and by about 0.3 e at most, in perchlorates, where our DFT code's match a calculation with all the electrons."}, "notes": ["Sites are numbered by element in the order of the structure's list, and are given only where an element's atoms differ by 0.05 e or more.", "A Bader charge is not an oxidation state: in a salt it's usually smaller, and in an alloy it also counts how the atoms share the space.", "Our own script averages the atoms' charges, and gives any maximum of the density on a bond between two like atoms of a non-metal or metalloid to those atoms.", "The remaining notes are on the crystal's structure and ground state.", "In a crystal of molecules, the gap in r²SCAN+rVV10 was typically 35 to 45% narrower than by G₀W₀ in our tests."], "values": {"mean_charges_e": {"C": 0.16, "H": 0.03, "O": -1.22}, "charges_of_unlike_sites_e": {"C1": 0.02, "C2": 0.05, "C3": -0.06, "C4": -0.04, "C5": 1.03, "C6": 0.06, "C7": -0.02, "C8": 1.04, "C9": -0.04, "C10": -0.01, "C11": -0.05, "C12": -0.03, "H1": 0.02, "H2": 0.02, "H3": 0.04, "H4": 0.01, "H5": 0.06, "H6": 0.02, "H7": 0.05, "H8": 0.04, "H9": 0.05, "H10": 0.01, "H11": 0.06, "H12": 0.01, "H13": 0.0, "H14": 0.05, "H15": 0.01, "H16": 0.04}, "mean_basin_volumes_Å3": {"C": 7.9, "H": 6.5, "O": 17.5}}, "structure": {"cell": {"a": 6.262, "b": 6.733, "c": 12.61, "alpha": 74.24, "beta": 77.62, "gamma": 68.33}, "sites": [["C", "2i", 0.0168, 0.2092, 0.0764], ["C", "2i", 0.0295, 0.7177, 0.6675], ["C", "2i", 0.0409, 0.5523, 0.7806], ["C", "2i", 0.0892, 0.8732, 0.7201], ["C", "2i", 0.1208, 0.9452, 0.2454], ["C", "2i", 0.1421, 0.6906, 0.8269], ["C", "2i", 0.1939, 0.1983, 0.3834], ["C", "2i", 0.1984, 0.3316, 0.7582], ["C", "2i", 0.2169, 0.0195, 0.1266], ["C", "2i", 0.2404, 0.599, 0.5909], ["C", "2i", 0.2721, 0.3566, 0.6343], ["C", "2i", 0.3909, 0.5831, 0.8503], ["H", "2i", 0.0742, 0.3289, 0.0108], ["H", "2i", 0.0815, 0.8537, 0.9603], ["H", "2i", 0.1234, 0.4605, 0.1721], ["H", "2i", 0.1894, 0.0707, 0.4584], ["H", "2i", 0.148, 0.3123, 0.6036], ["H", "2i", 0.2201, 0.3329, 0.406], ["H", "2i", 0.2115, 0.6567, 0.5038], ["H", "2i", 0.2256, 0.937, 0.6716], ["H", "2i", 0.2908, 0.8846, 0.0833], ["H", "2i", 0.3441, 0.1311, 0.3254], ["H", "2i", 0.3629, 0.0692, 0.1307], ["H", "2i", 0.3959, 0.629, 0.5987], ["H", "2i", 0.4029, 0.4534, 0.9256], ["H", "2i", 0.4454, 0.2449, 0.615], ["H", "2i", 0.4515, 0.7055, 0.8646], ["H", "2i", 0.5073, 0.5095, 0.7831], ["O", "2i", 0.202, 0.7685, 0.3058], ["O", "2i", 0.2514, 0.1619, 0.8272]], "relaxed_in": "r²SCAN+rVV10", "starting_structure": "a measured one from the Crystallography Open Database"}, "ground_state": {"method": "r²SCAN+rVV10", "program": "our DFT code", "energy_above_hull_meV_per_atom": 152, "magnetic_order": "none"}, "notes_on_the_results": {"notes": ["The remaining notes are on the crystal's structure and ground state.", "Its volume ends 6% smaller than in the measured structure from which it began. The calculation leaves out thermal and zero-point expansion."]}, "run_times": {"this_property": ["Our DFT code, r²SCAN+rVV10 single point with Bader charges (60 atoms, 90 k-points): 31 s on 16 vCPUs (AMD EPYC)."]}}